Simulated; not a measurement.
{"formula": "LiC3O3N3H3Cl", "space_group": "R3m", "property": "relaxed structure and formation energy", "method": {"name": "r²SCAN+rVV10", "program": "dft", "known_error": "On molecular and organic crystals with hydrogen in our tests, none with a Hubbard U, it put 14 formation energies 0.1 eV per atom below their measured enthalpies, and made volumes 5% too small, on average. Its competing phases and elements may have used any of our builds. Put on one zero, their energies agreed within 0.13 meV per atom in nine of ten, but about one magnetic run in fifty ended in another state."}, "notes": ["A learned potential took the relaxation's first steps, and DFT finished it. No distortion of lower symmetry was looked for, except any that an order of spins or orbitals brings, so the crystal may be unstable against one.", "The hull is built from a list of measured and predicted phases of these elements, in the same method. Most of those were relaxed by a learned potential and then loosely by DFT, which in a few left the potential's cell as it was.", "The formation energy leaves out zero-point energy, which matters with so much hydrogen, and in our tests those of compounds rich in N–H bonds lay 0.06 to 0.19 eV per atom below their measured enthalpies.", "Our list of phases has no other structure of this formula, so none was compared.", "The gap in r²SCAN+rVV10 is typically 20 to 30% too narrow, by our tests."], "values": {"formation_energy_eV_per_atom": -0.922, "energy_above_hull_meV_per_atom": 0, "cohesive_energy_eV_per_atom": 4.92, "band_gap_eV": 5.3, "gap_is_direct": false, "least_direct_gap_eV": 5.42, "density_g_per_cm3": 1.81, "volume_Å3_per_atom": 11.25, "magnetic_order": "none", "dimensions_of_bonding": 2, "is_polar": true, "nearest_neighbours_Å": {"N–H": 1.03, "C–O": 1.22, "Li–O": 1.91, "H–Cl": 2.08}, "neighbours": {"Li": "3 O at 1.91 Å and 1 Cl at 2.37 Å [LiO₃Cl tetrahedron]", "C": "1 O at 1.22 Å and 2 N at 1.37 Å", "O": "1 C at 1.22 Å and 1 Li at 1.91 Å", "N": "1 H at 1.03 Å and 2 C at 1.37 Å (C–N–C 125°)", "H": "1 N at 1.03 Å, facing 1 Cl at 2.08 Å (N–H···Cl 178°)", "Cl": "3 H at 2.08 Å (bonded to other atoms) and 1 Li at 2.37 Å"}, "lowest_mixture_of_other_formulas": [{"formula": "NH4Cl", "space_group": "P-43m", "share_of_atoms": 0.321, "formation_energy_eV_per_atom": -0.706, "structure_is_from": "the Materials Project"}, {"formula": "CO2", "space_group": "Pa-3", "share_of_atoms": 0.201, "formation_energy_eV_per_atom": -1.384, "structure_is_from": "the Materials Project"}, {"formula": "N2", "space_group": "P4_2/mnm", "share_of_atoms": 0.161, "formation_energy_eV_per_atom": -0.047, "structure_is_from": "the Materials Project"}, {"formula": "Li2CO3", "space_group": "C2/c", "share_of_atoms": 0.161, "formation_energy_eV_per_atom": -2.05, "structure_is_from": "the Materials Project"}, {"formula": "C", "share_of_atoms": 0.12}, {"formula": "LiCl", "space_group": "Fm-3m", "share_of_atoms": 0.036, "formation_energy_eV_per_atom": -2.126, "structure_is_from": "the Materials Project"}], "energy_above_that_mixture_meV_per_atom": -5}, "measured": ["Measured at 298 K: a = 7.708 Å and c = 9.448 Å (Shemchuk et al., CrystEngComm, 2017; COD 7227720). The relaxed volume is 2.8% smaller. In the measured cell, the relaxed fractional coordinates put every atom but H within 0.03 Å of its measured place, and every H within 0.16 Å. A measured place of H is often rough, above all where it was found with X-rays, which hardly see H and put it too near the atom that it is bonded to.", "Measured: volume 11.57 Å³/atom (298 K, diffraction)."], "structure": {"cell": {"a": 7.701, "c": 9.199}, "sites": [["Li", "3a", 0, 0, 0], ["C", "9b", 0.105, 0.895, 0.6066], ["O", "9b", 0.1966, 0.8034, 0.606], ["N", "9b", 0.2333, 0.7667, 0.2733], ["H", "9b", 0.1559, 0.8441, 0.2709], ["Cl", "3a", 0, 0, 0.2577]], "relaxed_in": "r²SCAN+rVV10", "before_relaxation": {"source": "a measured one from the Crystallography Open Database", "space_group": "R3m", "cell": {"a": 7.708, "c": 9.448}, "sites": [["Li", "3a", 0, 0, 0], ["C", "9b", 0.1054, 0.8946, 0.6039], ["O", "9b", 0.1959, 0.8041, 0.6039], ["N", "9b", 0.2343, 0.7657, 0.2705], ["H", "9b", 0.1672, 0.8328, 0.2705], ["Cl", "3a", 0, 0, 0.2546]]}}, "notes_on_the_results": {"notes": ["Through its 3 O and 1 Cl, Li shares corners with 3 C. Through its 1 O and 2 N, C shares corners with 1 Li and 2 C (C–N–C 125°).", "The strongest bonds, judged by their lengths, form layers, and the shortest contact between those is H–Cl at 2.08 Å. Between atoms other than H it is O–N at 3.10 Å.", "The formation energy is relative to bcc Li, graphite, O₂ molecules, N₂ molecules, H₂ molecules and Cl₂ molecules.", "The relaxed crystal is itself among the listed phases, and the Materials Project or the COD lists a sample in its space group.", "No moments survive from a start with parallel spins.", "The band gap is indirect, from the zone-boundary point k = (0, 1, 0.5) to the zone-boundary point k = (0.5, 0, 0.5). The least direct gap lies at a point near k = (0.43, 0.13, 0.5). Here k is in the reciprocal axes of the conventional cell."]}, "run_times": {"relaxation_and_ground_state": ["The learned potential PET-MAD, first guess at the structure, which DFT may not use (14 atoms): 14 s on 4 vCPUs (Intel Xeon).", "r²SCAN+rVV10 single point (14 atoms, 54 k-points, spin-polarised): 6 s on 16 vCPUs (AMD EPYC).", "r²SCAN+rVV10 relaxation, 2 runs (14 atoms): 6 s (256 k-points, 2 steps) and 7 s (54 k-points, 8 steps) on 16 vCPUs (AMD EPYC).", "r²SCAN+rVV10 single point with band energies (14 atoms, 54 k-points, bands at 69 k-points): 9 s on 4 vCPUs (AMD EPYC 9R45).", "r²SCAN+rVV10 single point with band energies, 2 runs (14 atoms, 54 k-points): 3 s (bands at 51 k-points) and 3 s (bands at 38 k-points) on one H100 GPU.", "Together these used 6.6 vCPU-minutes and 6 s of an H100."]}}